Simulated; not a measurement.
{"formula": "La5Y11O24", "space_group": "P1", "property": "electric field gradients and quadrupole couplings", "method": {"name": "r²SCAN", "program": "dft", "known_error": "In our tests on 74 crystals, 83 quadrupole couplings of various elements lay typically 10% from the measured ones, and within 25% four times in five, though small ones can be far off."}, "notes": ["The gradients are for atoms at rest. Vzz is the tensor's principal value of largest size. A coupling is the size of eQVzz/h, for the isotope's tabulated quadrupole moment Q (Stone, IAEA, INDC(NDS)-0833, 2021). A site's number counts its element's sites in the structure's order.", "The remaining notes are on the crystal's structure and ground state.", "The gap in r²SCAN is typically 20 to 30% too narrow, by our tests."], "caution": "Some of these results are doubtful; see the notes after them.", "values": {"sites": {"La1": {"Vzz_1e21_V_per_m2": -17.1, "asymmetry": 0.67, "Vzz_axis": "at 36° to its shortest bond (to O)", "isotope": "139La", "quadrupole_coupling_size_MHz": 85.0, "highest_NQR_line_MHz": 17.3}, "La2": {"Vzz_1e21_V_per_m2": -12.8, "asymmetry": 0.96, "Vzz_axis": "at 43° to its shortest bond (to O)", "isotope": "139La", "quadrupole_coupling_size_MHz": 63.6, "highest_NQR_line_MHz": 12.3}, "La3": {"Vzz_1e21_V_per_m2": -15.7, "asymmetry": 0.53, "Vzz_axis": "at 42° to its shortest bond (to O)", "isotope": "139La", "quadrupole_coupling_size_MHz": 78.4, "highest_NQR_line_MHz": 16.3}, "La4": {"Vzz_1e21_V_per_m2": -15.6, "asymmetry": 0.88, "Vzz_axis": "at 35° to its shortest bond (to O)", "isotope": "139La", "quadrupole_coupling_size_MHz": 77.5, "highest_NQR_line_MHz": 15.2}, "La5": {"Vzz_1e21_V_per_m2": -14.5, "asymmetry": 0.92, "Vzz_axis": "at 47° to its shortest bond (to O)", "isotope": "139La", "quadrupole_coupling_size_MHz": 72.0, "highest_NQR_line_MHz": 14.0}, "Y1": {"Vzz_1e21_V_per_m2": 13.2, "asymmetry": 0.38}, "Y2": {"Vzz_1e21_V_per_m2": 10.7, "asymmetry": 0.32}, "Y3": {"Vzz_1e21_V_per_m2": -4.53, "asymmetry": 0.88}, "Y4": {"Vzz_1e21_V_per_m2": -7.39, "asymmetry": 0.26}, "Y5": {"Vzz_1e21_V_per_m2": -8.26, "asymmetry": 0.89}, "Y6": {"Vzz_1e21_V_per_m2": -4.63, "asymmetry": 0.68}, "Y7": {"Vzz_1e21_V_per_m2": 12.4, "asymmetry": 0.2}, "Y8": {"Vzz_1e21_V_per_m2": 12.7, "asymmetry": 0.26}, "Y9": {"Vzz_1e21_V_per_m2": -6.9, "asymmetry": 0.53}, "Y10": {"Vzz_1e21_V_per_m2": -6.37, "asymmetry": 0.73}, "Y11": {"Vzz_1e21_V_per_m2": -7.15, "asymmetry": 0.36}, "O1": {"Vzz_1e21_V_per_m2": 1.55, "asymmetry": 0.57, "isotope": "17O", "quadrupole_coupling_size_MHz": 0.958, "highest_NQR_line_MHz": 0.272}, "O2": {"Vzz_1e21_V_per_m2": 1.71, "asymmetry": 0.47, "isotope": "17O", "quadrupole_coupling_size_MHz": 1.06, "highest_NQR_line_MHz": 0.305}, "O3": {"Vzz_1e21_V_per_m2": 1.88, "asymmetry": 0.32, "isotope": "17O", "quadrupole_coupling_size_MHz": 1.16, "highest_NQR_line_MHz": 0.342}, "O4": {"Vzz_1e21_V_per_m2": 1.15, "asymmetry": 0.83, "isotope": "17O", "quadrupole_coupling_size_MHz": 0.715, "highest_NQR_line_MHz": 0.194}, "O5": {"Vzz_1e21_V_per_m2": -1.83, "asymmetry": 0.89, "isotope": "17O", "quadrupole_coupling_size_MHz": 1.14, "highest_NQR_line_MHz": 0.305}, "O6": {"Vzz_1e21_V_per_m2": -1.45, "asymmetry": 0.78, "isotope": "17O", "quadrupole_coupling_size_MHz": 0.897, "highest_NQR_line_MHz": 0.246}, "O7": {"Vzz_1e21_V_per_m2": -1.56, "asymmetry": 0.75, "isotope": "17O", "quadrupole_coupling_size_MHz": 0.966, "highest_NQR_line_MHz": 0.266}, "O8": {"Vzz_1e21_V_per_m2": 1.79, "asymmetry": 0.95, "isotope": "17O", "quadrupole_coupling_size_MHz": 1.11, "highest_NQR_line_MHz": 0.295}, "O9": {"Vzz_1e21_V_per_m2": 1.24, "asymmetry": 0.59, "isotope": "17O", "quadrupole_coupling_size_MHz": 0.769, "highest_NQR_line_MHz": 0.218}, "O10": {"Vzz_1e21_V_per_m2": 2.44, "asymmetry": 0.94, "isotope": "17O", "quadrupole_coupling_size_MHz": 1.51, "highest_NQR_line_MHz": 0.404}, "O11": {"Vzz_1e21_V_per_m2": 1.17, "asymmetry": 0.49, "isotope": "17O", "quadrupole_coupling_size_MHz": 0.727, "highest_NQR_line_MHz": 0.209}, "O12": {"Vzz_1e21_V_per_m2": -1.72, "asymmetry": 0.81, "isotope": "17O", "quadrupole_coupling_size_MHz": 1.06, "highest_NQR_line_MHz": 0.291}, "O13": {"Vzz_1e21_V_per_m2": 1.42, "asymmetry": 0.65, "isotope": "17O", "quadrupole_coupling_size_MHz": 0.876, "highest_NQR_line_MHz": 0.246}, "O14": {"Vzz_1e21_V_per_m2": 2.18, "asymmetry": 0.89, "isotope": "17O", "quadrupole_coupling_size_MHz": 1.35, "highest_NQR_line_MHz": 0.363}, "O15": {"Vzz_1e21_V_per_m2": 1.18, "asymmetry": 0.73, "isotope": "17O", "quadrupole_coupling_size_MHz": 0.731, "highest_NQR_line_MHz": 0.202}, "O16": {"Vzz_1e21_V_per_m2": 1.57, "asymmetry": 0.43, "isotope": "17O", "quadrupole_coupling_size_MHz": 0.973, "highest_NQR_line_MHz": 0.282}, "O17": {"Vzz_1e21_V_per_m2": -1.71, "asymmetry": 0.92, "isotope": "17O", "quadrupole_coupling_size_MHz": 1.06, "highest_NQR_line_MHz": 0.284}, "O18": {"Vzz_1e21_V_per_m2": 1.53, "asymmetry": 0.21, "isotope": "17O", "quadrupole_coupling_size_MHz": 0.948, "highest_NQR_line_MHz": 0.282}, "O19": {"Vzz_1e21_V_per_m2": 1.89, "asymmetry": 0.78, "isotope": "17O", "quadrupole_coupling_size_MHz": 1.17, "highest_NQR_line_MHz": 0.32}, "O20": {"Vzz_1e21_V_per_m2": 1.61, "asymmetry": 0.46, "isotope": "17O", "quadrupole_coupling_size_MHz": 0.995, "highest_NQR_line_MHz": 0.287}, "O21": {"Vzz_1e21_V_per_m2": 1.42, "asymmetry": 0.35, "isotope": "17O", "quadrupole_coupling_size_MHz": 0.877, "highest_NQR_line_MHz": 0.257}, "O22": {"Vzz_1e21_V_per_m2": 1.93, "asymmetry": 0.16, "isotope": "17O", "quadrupole_coupling_size_MHz": 1.2, "highest_NQR_line_MHz": 0.358}, "O23": {"Vzz_1e21_V_per_m2": -1.28, "asymmetry": 0.88, "isotope": "17O", "quadrupole_coupling_size_MHz": 0.79, "highest_NQR_line_MHz": 0.213}, "O24": {"Vzz_1e21_V_per_m2": 1.57, "asymmetry": 0.46, "isotope": "17O", "quadrupole_coupling_size_MHz": 0.974, "highest_NQR_line_MHz": 0.281}}}, "structure": {"cell": {"a": 9.34, "b": 9.418, "c": 9.416, "alpha": 109.76, "beta": 109.26, "gamma": 109.17}, "sites": [["La", "1a", 0, 0, 0], ["La", "1a", 0.0267, 0.2216, 0.7461], ["La", "1a", 0.2238, 0.6963, 0.9716], ["La", "1a", 0.2813, 0.2559, 0.4734], ["La", "1a", 0.7163, 0.193, 0.9737], ["Y", "1a", 0.2466, 0.9683, 0.7136], ["Y", "1a", 0.2578, 0.4791, 0.2258], ["Y", "1a", 0.4637, 0.7229, 0.6826], ["Y", "1a", 0.498, 0.9391, 0.438], ["Y", "1a", 0.5018, 0.4409, 0.9419], ["Y", "1a", 0.5405, 0.2291, 0.2623], ["Y", "1a", 0.7435, 0.9661, 0.2191], ["Y", "1a", 0.7478, 0.4769, 0.7197], ["Y", "1a", 0.7767, 0.7494, 0.4628], ["Y", "1a", 0.9619, 0.718, 0.1874], ["Y", "1a", 0.9979, 0.5101, 0.5001], ["O", "1a", 0.0044, 0.9486, 0.7365], ["O", "1a", 0.0089, 0.9915, 0.2624], ["O", "1a", 0.0153, 0.731, 0.445], ["O", "1a", 0.2076, 0.4737, 0.4468], ["O", "1a", 0.2206, 0.716, 0.24], ["O", "1a", 0.2526, 0.2018, 0.6923], ["O", "1a", 0.2576, 0.7458, 0.7498], ["O", "1a", 0.293, 0.244, 0.217], ["O", "1a", 0.3012, 0.4862, 0.0012], ["O", "1a", 0.4726, 0.2109, 0.9951], ["O", "1a", 0.4789, 0.9753, 0.6788], ["O", "1a", 0.4868, 0.954, 0.1903], ["O", "1a", 0.5214, 0.7032, 0.4614], ["O", "1a", 0.5223, 0.5224, 0.7377], ["O", "1a", 0.5262, 0.2072, 0.4994], ["O", "1a", 0.7048, 0.6982, 0.1875], ["O", "1a", 0.7056, 0.9229, 0.9499], ["O", "1a", 0.7379, 0.5071, 0.4815], ["O", "1a", 0.7554, 0.4473, 0.956], ["O", "1a", 0.7687, 0.9986, 0.479], ["O", "1a", 0.7958, 0.242, 0.266], ["O", "1a", 0.9727, 0.4365, 0.6996], ["O", "1a", 0.9785, 0.7316, 0.9509], ["O", "1a", 0.9931, 0.2555, 0.9932]], "relaxed_in": "r²SCAN", "starting_structure": "a guess, made by putting other elements into another crystal's structure, and relaxing or resizing it with learned potentials"}, "ground_state": {"method": "r²SCAN", "program": "dft", "energy_above_hull_meV_per_atom": 24, "magnetic_order": "none"}, "notes_on_the_results": {"notes": ["Where the asymmetry is near 1, Vzz's sign and axis say little."]}, "run_times": {"this_property": ["r²SCAN single point with electric field gradients (40 atoms, 4×4×4 k-mesh): 48 s on 16 vCPUs (Intel Xeon)."]}}